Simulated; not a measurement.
{"formula": "Sc3PtSi3", "space_group": "Pnma", "property": "dilute substitutional solute", "of": {"solute": "Bi"}, "method": {"name": "r²SCAN supercell, relaxed in a fixed cell and corrected for its strain", "program": "dft", "known_error": "In pure non-magnetic metals, plain r²SCAN missed 22 measured heats of solution by 0.13 eV on average and up to 0.5, 32 changes of volume by 0.6 Å³ and up to 3.8, with transition metals' the worst, and 18 bindings with a vacancy by 0.07 eV and up to 0.2, and all three heats at saturation were 0.3 to 0.7 eV too high; no compound was checked."}, "notes": ["One atom of Bi took the place of one of Si or Sc or Pt in a supercell of 84 atoms that repeats every 10.2 Å, and the atoms were relaxed in the fixed cell. Each of seven unlike sites was calculated.", "An element's sites are numbered in the order in which the structure lists them.", "The values leave out spin–orbit coupling."], "caution": "The crystal's structure or ground state is in some doubt; see the notes after the results.", "values": {"replaces": "Si", "site": ["Si", "4c", 0.0428, 0.25, 0.6892], "heat_of_solution_from_its_element_eV": 0.31, "chemical_potential_of_the_replaced_atom_for_that_heat_from_its_element_eV": -1.2, "replaces_at_saturation": "Sc", "site_at_saturation": ["Sc", "4c", 0.0992, 0.25, 0.4198], "heat_of_solution_at_saturation_eV": 1.42, "change_of_volume_Å3_per_solute_atom": 13.9}, "structure": {"cell": {"a": 11.692, "b": 4.034, "c": 10.21}, "sites": [["Sc", "4c", 0.0213, 0.25, 0.1238], ["Sc", "4c", 0.0992, 0.25, 0.4198], ["Sc", "4c", 0.3009, 0.25, 0.1581], ["Pt", "4c", 0.1787, 0.25, 0.8864], ["Si", "4c", 0.0428, 0.25, 0.6892], ["Si", "4c", 0.3246, 0.25, 0.5162], ["Si", "4c", 0.3441, 0.25, 0.7468]], "relaxed_in": "r²SCAN", "starting_structure": "a calculated one from the Materials Project"}, "ground_state": {"method": "r²SCAN", "program": "dft", "energy_above_hull_meV_per_atom": 0, "magnetic_order": "none"}, "notes_on_the_results": {"notes": ["Its heat of solution on Si1 is 0.31 eV, counted from rhombohedral Bi (space group R-3m). That is for the growth of the host that favours the solute most, with a chemical potential, counted from the element at 0 K, of −1.20 eV for Si, in equilibrium with solid ScPt from OQMD and solid Sc₅Si₃ from the Materials Project. The heat would be 1.06 eV on Si2, 1.38 eV on Si3, 1.42 eV on Sc2, 2.31 eV on Sc3, 2.36 eV on Sc1 and 2.78 eV on Pt, in the growth that favours each. So those differences needn't be site preferences. The Bi prefers the site of Si1 to that of Sc2 by 2.29 eV where the host is grown poorest in Si, the site of Sc2 to that of Si1 by 0.09 eV where it is poorest in Sc, and the site of Sc2 to that of Si1 by 0.08 eV where it is poorest in Pt. At saturation the heat on Sc2 is 1.42 eV, with chemical potentials, counted from the elements at 0 K, of 0.00 eV for Bi and −1.75 eV for Sc, in equilibrium with elemental Bi, elemental Si and solid Sc₅Pt₄Si₆ (structure by analogy). That heat depends on how stable solid Sc₅Pt₄Si₆ really is, for which only a predicted structure was used. The higher the heat at saturation, the less dissolves.", "With the Bi on Si1, relaxing moves the nearest atoms: 1 Si by 0.17 Å outwards; 1 Pt by 0.27 Å outwards; 7 Sc by 0.12 Å outwards on average. The Bi ends 0.11 Å off the site, and as nearest neighbours has 1 Si at 2.66 Å, 7 Sc at 2.84 to 3.03 Å and 1 Pt at 2.88 Å. By the cell's stress and the host's bulk modulus, each atom of Bi would swell the crystal by 13.9 Å³, or 81% of a mean atom's volume. For the fixed cell's strain, 0.04 eV has been taken off its energy there. For a large misfit, larger cells changed the heats by up to 0.2 eV in our three tests, and may change them by more. This state has no moments, and no run started with one on the solute.", "On Si2 the Bi would change the volume by +16.7 Å³, and has 1 Si at 2.64 Å, 2 Pt at 2.67 Å and 6 Sc at 2.85 to 3.04 Å. On Si3 it would change the volume by +16.1 Å³, and has 2 Si at 2.64 to 2.67 Å, 1 Pt at 2.67 Å and 6 Sc at 2.87 to 3.00 Å. On Sc2 it would change the volume by +10.2 Å³, ends 0.61 Å off the site, and has 6 Si at 2.70 to 3.18 Å and 4 Sc at 3.05 to 3.21 Å. On Sc3 it would change the volume by +10.0 Å³, and has 6 Si at 2.77 to 3.04 Å, 2 Sc at 3.18 Å and 3 Pt at 3.21 to 3.27 Å. On Pt it would change the volume by +15.7 Å³, and has 4 Si at 2.67 to 2.92 Å and 5 Sc at 3.11 to 3.16 Å.", "No site between the atoms was calculated. Each cell was relaxed again after the Bi had been pushed 0.3 Å off its place, so that no symmetry could hold it. That gained no more than 0.02 eV. A lower form may still have been missed. Zero-point motion and the entropy of vibrations are left out.", "The remaining notes are on the crystal's structure and ground state.", "Learned potentials relaxed some other structures of this formula and put them higher, and DFT didn't calculate them, so one may still be lower."]}, "run_times": {"this_property": ["Choice of a supercell: 3 s on 16 vCPUs (AMD EPYC).", "r²SCAN single point (28 atoms, 360 k-points): 95 s on 4 vCPUs (Intel Xeon 6975P-C).", "r²SCAN single point, 16 runs: from 24 s (28 atoms, 360 k-points) to 16 min (84 atoms, 3×3×3 k-mesh, spin-polarised) on 16 vCPUs, summing to 1.8 h.", "r²SCAN relaxation in a fixed cell, 21 runs (84 atoms, 3×3×3 k-mesh): from 61 s to 4.1 min (both of those: 4 steps) on 16 vCPUs, summing to 46 min.", "Together these used 41 vCPU-hours.", "Its runs, timed or not, include those on the perfect crystal, but not any shared ones behind its elements' energies and its competing phases."]}}